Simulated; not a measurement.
{"series": "WO2I* → WOI* + O*, on the clean faces of conductors", "what_changes": "the face", "about": "These values are gathered from the members' own records, and the series may have further members that aren't given here. A pair of members is compared in the methods that have both. The methods disagree on it if two put it in opposite orders, each by more than any stated margin, and it's otherwise too close to tell if one is within that margin. Signs are counted likewise. A percentage is null where the mean size is within the margin. Agreement between methods doesn't show that they're right.", "quantities": [{"quantity": "the reaction's energy, in eV", "methods_and_checks": ["Plane-wave PAW DFT. rev-vdW-DF2 made the structures and vibrations, from starts that learned potentials proposed, and r²SCAN+rVV10, optB88-vdW and RPBE are single points on those structures. optB88-vdW is close kin to rev-vdW-DF2, so their agreement shows little, and RPBE has no dispersion, so it binds large fragments too weakly. A star marks what is adsorbed. Each fragment is alone in its cell on a clean face, where a film that grows is crowded and rough. Energies are electronic, with no zero-point energy unless they say so. Against 9 binding energies of H, O and small molecules on Ru, Rh and Ir, derived from measurements, the mean absolute error was 0.33 eV (29% of the mean size) in rev-vdW-DF2, 0.49 (43%) in r²SCAN+rVV10, 0.33 (29%) in optB88-vdW and 0.29 (25%) in RPBE. In rev-vdW-DF2, all of them were too strong. RPBE's error is mostly that of NH₃ and two alkanes, which it binds too weakly or not at all. In rev-vdW-DF2, 7 differences between them of over 0.2 eV (0.61 on average) were 25% off, and 100% had the right sign. So rev-vdW-DF2 missed our pass mark (0.2 eV and 25%, with differences under 50% off and 85% right in sign). Trends between faces are barely tested. No measured case had a halogen, a precursor or a large ligand, or was on Mo or a compound. In all 26 whole reactions that were checked against tabulated enthalpies (of metal halides, carbonyls and RuO₄), all four methods put the way from the gaseous precursor to the film too far uphill, by a mean 1.6 to 1.9 eV a molecule (47% to 57% of the mean size). Their spread doesn't show this error, and how it's shared among the steps is unknown."], "members": [{"member": "W(110)", "rev-vdW-DF2": -1.03, "r²SCAN+rVV10": -1.13, "optB88-vdW": -1.03, "RPBE": -1.1}, {"member": "tetragonal WSi₂(112)", "note": "O* moves distant atoms of the slab by up to 0.49 Å, so its energy may include a change of the face itself.", "rev-vdW-DF2": 0.11, "r²SCAN+rVV10": 0.0, "optB88-vdW": 0.09, "RPBE": 0.15}], "agreement": {"margin": 0.05, "all methods but RPBE": {"on_each_member's_sign": {"agree": 1, "disagree": 0, "too_close_to_tell": 1}, "on_each_pair's_order": {"agree": 1, "disagree": 0}}, "all methods": {"on_each_member's_sign": {"agree": 1, "disagree": 0, "too_close_to_tell": 1}, "on_each_pair's_order": {"agree": 1, "disagree": 0}}, "r²SCAN+rVV10 against rev-vdW-DF2": {"on_each_member's_sign": {"agree": 1, "disagree": 0, "too_close_to_tell": 1}, "on_each_pair's_order": {"agree": 1, "disagree": 0}, "mean_difference": -0.105, "mean_absolute_difference_as_percent_of_the_mean_size": 18.4, "mean_absolute_difference_in_changes_between_members_as_percent_of_their_mean_size": 0.9}, "optB88-vdW against rev-vdW-DF2": {"on_each_member's_sign": {"agree": 2, "disagree": 0}, "on_each_pair's_order": {"agree": 1, "disagree": 0}, "mean_difference": -0.01, "mean_absolute_difference_as_percent_of_the_mean_size": 1.8, "mean_absolute_difference_in_changes_between_members_as_percent_of_their_mean_size": 1.8}, "RPBE against rev-vdW-DF2": {"on_each_member's_sign": {"agree": 2, "disagree": 0}, "on_each_pair's_order": {"agree": 1, "disagree": 0}, "mean_difference": -0.015, "mean_absolute_difference_as_percent_of_the_mean_size": 9.6, "mean_absolute_difference_in_changes_between_members_as_percent_of_their_mean_size": 9.6}}}, {"quantity": "the barrier, as the rise from the reactants to the highest of them, the top and the products, in eV", "methods_and_checks": ["Plane-wave PAW DFT. rev-vdW-DF2 made the structures and vibrations, from starts that learned potentials proposed, and r²SCAN+rVV10, optB88-vdW and RPBE are single points on those structures. optB88-vdW is close kin to rev-vdW-DF2, so their agreement shows little, and RPBE has no dispersion, so it binds large fragments too weakly. A star marks what is adsorbed. Each fragment is alone in its cell on a clean face, where a film that grows is crowded and rough. Energies are electronic, with no zero-point energy unless they say so. Against 15 barriers of small molecules on Ru, Rh, Ir and NiAl, derived from measurements (three are those of functionals that match molecular beams, one of them RPBE), the mean absolute error was 0.41 eV (46% of the mean size) in rev-vdW-DF2, 0.50 (55%) in r²SCAN+rVV10, 0.35 (39%) in optB88-vdW and 0.16 (18%) in RPBE. On average rev-vdW-DF2 put the 7 from the gas 0.56 eV (77%) too low, the 5 splittings on the surface 0.29 eV (31%) too low and the 3 recombinations 0.28 eV (22%) too high. In rev-vdW-DF2, 29 differences between them of over 0.2 eV (0.87 on average) were 58% off, and 86% had the right sign. So rev-vdW-DF2 missed our pass mark (0.2 eV and 25%, with differences under 50% off and 85% right in sign). RPBE met it. Trends between faces are barely tested. No measured case had a halogen, a precursor or a large ligand, or was on Mo or a silicide. In all 26 whole reactions that were checked against tabulated enthalpies (of metal halides, carbonyls and RuO₄), all four methods put the way from the gaseous precursor to the film too far uphill, by a mean 1.6 to 1.9 eV a molecule (47% to 57% of the mean size). Their spread doesn't show this error, and how it's shared among the steps is unknown."], "members": [{"member": "W(110)", "note": "On a rigid slab the saddle has no imaginary mode, so its lowest one is left out of the rates.", "rev-vdW-DF2": 0.37, "r²SCAN+rVV10": 0.35, "optB88-vdW": 0.35, "RPBE": 0.44}, {"member": "tetragonal WSi₂(112)", "note": "O* moves distant atoms of the slab by up to 0.49 Å, so its energy may include a change of the face itself. On a rigid slab the saddle has no imaginary mode, so its lowest one is left out of the rates.", "rev-vdW-DF2": 1.16, "r²SCAN+rVV10": 1.27, "optB88-vdW": 1.17, "RPBE": 1.29}], "agreement": {"margin": 0.05, "all methods but RPBE": {"on_each_member's_sign": {"agree": 2, "disagree": 0}, "on_each_pair's_order": {"agree": 1, "disagree": 0}}, "all methods": {"on_each_member's_sign": {"agree": 2, "disagree": 0}, "on_each_pair's_order": {"agree": 1, "disagree": 0}}, "r²SCAN+rVV10 against rev-vdW-DF2": {"on_each_member's_sign": {"agree": 2, "disagree": 0}, "on_each_pair's_order": {"agree": 1, "disagree": 0}, "mean_difference": 0.045, "mean_absolute_difference_as_percent_of_the_mean_size": 8.5, "mean_absolute_difference_in_changes_between_members_as_percent_of_their_mean_size": 16.5}, "optB88-vdW against rev-vdW-DF2": {"on_each_member's_sign": {"agree": 2, "disagree": 0}, "on_each_pair's_order": {"agree": 1, "disagree": 0}, "mean_difference": -0.005, "mean_absolute_difference_as_percent_of_the_mean_size": 2.0, "mean_absolute_difference_in_changes_between_members_as_percent_of_their_mean_size": 3.8}, "RPBE against rev-vdW-DF2": {"on_each_member's_sign": {"agree": 2, "disagree": 0}, "on_each_pair's_order": {"agree": 1, "disagree": 0}, "mean_difference": 0.1, "mean_absolute_difference_as_percent_of_the_mean_size": 13.1, "mean_absolute_difference_in_changes_between_members_as_percent_of_their_mean_size": 7.6}}}]}